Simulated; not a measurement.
{"formula": "BaSrAg2As2", "space_group": "P-3m1", "property": "relaxed structure and formation energy", "method": {"name": "r²SCAN+rVV10", "program": "dft", "known_error": "On compounds with a large volume per atom in our tests, it missed measured formation enthalpies by 0.06 eV per atom and volumes by 1.7% on average. Its competing phases and elements may have used any of our builds. Put on one zero, their energies agreed within 0.13 meV per atom in nine of ten, but about one magnetic run in fifty ended in another state."}, "notes": ["A learned potential took the relaxation's first steps, and DFT finished it. No distortion of lower symmetry was looked for, except any that an order of spins or orbitals brings, so the crystal may be unstable against one.", "The hull is built from a list of measured and predicted phases of these elements, in the same method. Most of those were relaxed by a learned potential and then loosely by DFT, which in a few left the potential's cell as it was.", "In our tests the cohesive energies of 22 transition metals missed by 0.4 eV per atom on average, and a compound carries its elements' errors in proportion.", "The formation energy is relative to bcc Ba, fcc Sr (ferromagnetic in r²SCAN+rVV10, unlike the real metal; the moments lower that metal by about 8 meV per Sr atom), fcc Ag and grey As.", "Our list of phases has no other structure of this formula, so none was compared."], "caution": "Some of these results are doubtful; see the notes after them.", "structure": {"cell": {"a": 4.565, "c": 8.581}, "sites": [["Ba", "1a", 0, 0, 0], ["Sr", "1b", 0, 0, 0.5], ["Ag", "2d", "1/3", "2/3", 0.2671], ["As", "2d", "1/3", "2/3", 0.7402]], "relaxed_in": "r²SCAN+rVV10", "before_relaxation": {"source": "a calculated one from the Open Quantum Materials Database", "space_group": "P-3m1", "cell": {"a": 4.612, "c": 8.604}, "sites": [["Ba", "1a", 0, 0, 0], ["Sr", "1b", 0, 0, 0.5], ["Ag", "2d", "1/3", "2/3", 0.2687], ["As", "2d", "1/3", "2/3", 0.7392]]}}, "values": {"formation_energy_eV_per_atom": -0.936, "energy_above_hull_meV_per_atom": 0, "cohesive_energy_eV_per_atom": 3.71, "band_gap_eV": 0.28, "gap_is_direct": true, "least_direct_gap_eV": 0.28, "density_g_per_cm3": 6.33, "volume_Å3_per_atom": 25.81, "magnetic_order": "none", "dimensions_of_bonding": 3, "is_polar": false, "nearest_neighbours_Å": {"Ag–As": 2.64, "Sr–Ag": 3.31, "Ba–As": 3.45}, "neighbours": {"Ba": "6 As at 3.45 Å [BaAs₆ octahedron, angles 83 to 97°]", "Sr": "6 Ag at 3.31 Å and 6 As at 3.35 Å [SrAs₆ octahedron, angles 86 to 94°]", "Ag": "3 As at 2.64 Å and 3 Sr at 3.31 Å [AgAs₃ trigonal plane]", "As": "3 Ag at 2.64 Å, 3 Sr at 3.35 Å and 3 Ba at 3.45 Å"}, "shortest_distances_of_other_pairs_Å": {"Ba–Ag": 3.49}, "lowest_mixture_of_other_formulas": [{"formula": "BaAgAs", "space_group": "P6_3/mmc", "share_of_atoms": 0.5, "formation_energy_eV_per_atom": -0.948, "structure_is_from": "the Materials Project"}, {"formula": "SrAgAs", "space_group": "P6_3/mmc", "share_of_atoms": 0.5, "formation_energy_eV_per_atom": -0.923, "structure_is_from": "the Materials Project"}], "energy_above_that_mixture_meV_per_atom": -1}, "notes_on_the_results": {"notes": ["With a gap as narrow as this crystal's, r²SCAN+rVV10 can put the wrong valley lowest, as it does in Ge.", "Through its 6 As, Ba shares faces with 2 Sr, edges with 6 Ba and 6 Ag, and corners with 12 Sr and 6 Ag. Through its 6 As, Sr shares faces with 2 Ba, edges with 6 Sr and 6 Ag, and corners with 12 Ba and 6 Ag. Through its 3 As, Ag shares edges with 3 Ba and 3 Sr, and corners with 3 Ba, 3 Sr and 6 Ag (Ag–As–Ag 120°).", "The relaxed crystal is itself among the listed phases, one from our own calculations.", "No moments survive from a start with parallel spins.", "The band gap is direct, at Γ.", "In r²SCAN+rVV10, a gap as narrow as this crystal's is often half the real one, or less."]}, "run_times": {"relaxation_and_ground_state": ["The learned potential PET-MAD, first guess at the structure, which DFT may not use (6 atoms): 11 s on 4 vCPUs (AMD EPYC).", "r²SCAN+rVV10 single point, 5 runs (6 atoms): from 4 s (108 k-points, light settings) to 12 s (384 k-points) on 4 vCPUs (AMD EPYC), summing to 40 s.", "r²SCAN+rVV10 relaxation (6 atoms, 196 k-points, 5 steps): 18 s on 4 vCPUs (AMD EPYC).", "r²SCAN+rVV10 single point with band energies, 2 runs (6 atoms, 196 k-points): 10 s (bands at 117 k-points) and 10 s (bands at 25 k-points) on 4 vCPUs (AMD EPYC).", "Together these used 5.9 vCPU-minutes."]}}